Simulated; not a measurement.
{"formula": "CoNiZnAl", "space_group": "P4mm", "property": "magnetocrystalline anisotropy and orbital moments", "method": {"name": "r²SCAN with spin–orbit coupling, in the projected form, by second variation, summed by tetrahedra", "program": "dft", "known_error": "On 20 ferromagnetic metals in our tests, given their measured structures and orders, it had the measured easy direction for 16 and the anisotropy constant within a factor of two for 10, but another order can reverse its sign. r²SCAN has no unique form for spins that can tilt. On 60 random magnets with small cells, in the DFT code but with smearing, older PAW data and coarser k-meshes, the spin–orbit part in its multicollinear form, which we trust less, differed from the projected form's by a median of 21%, and had the other sign for 6. In the projected form, second variation came within 10% of self-consistent runs for 56 of the 58 of those that had both."}, "notes": ["In the calculated order, spins are opposed in all of the Co–Co pairs at 2.85 Å and in none at 4.02 Å. The real crystal's pattern can be another.", "The anisotropy is for 0 K, and includes the dipolar energy. We haven't tested the orbital moments against measurements.", "The remaining notes are on the crystal's structure and ground state.", "r²SCAN puts the magnetic metals Cr, Fe and Co too low in energy beside many of their compounds, so one that has been made can seem unstable, most of all where that element is among its competing phases.", "r²SCAN can give a metal moments that are too large, or that the real one lacks, and can choose the wrong order."], "structure": {"cell": {"a": 2.846, "c": 5.735}, "sites": [["Co", "1a", 0, 0, 0], ["Ni", "1a", 0, 0, 0.4915], ["Zn", "1b", 0.5, 0.5, 0.7471], ["Al", "1b", 0.5, 0.5, 0.2422]], "relaxed_in": "r²SCAN", "starting_structure": "a calculated one from the Alexandria database"}, "values": {"anisotropy_constant_MJ_per_m3": 0.17, "anisotropy_energy_meV_per_magnetic_atom": 0.05, "easy_axis": "c", "direction_is_clear_of_the_k_point_error": true, "orbital_moments_μB": {"spins along c": {"Co": 0.045, "Ni": 0.002}, "spins along a": {"Co": 0.046, "Ni": 0.01}}}, "ground_state": {"method": "r²SCAN", "program": "dft", "energy_above_hull_meV_per_atom": 35, "magnetic_order": "antiferromagnetic"}, "notes_on_the_results": {"notes": ["Spin–orbit coupling is added to the collinear state by second variation. In r²SCAN the spin moments within atomic spheres are Co ±1.02, Ni ±0.14 μB.", "The easy axis is c. Spins at right angles to it, along a, cost 0.050 meV per magnetic atom more, so K = 0.174 MJ/m³, to within about 0.006 from the k-points and how they are summed.", "In meV per magnetic atom, the energy along a less that along c is made of +0.046 from spin–orbit coupling in second variation with smearing, −0.001 from removing the smearing and +0.005 from the dipolar fields between the atoms (without a sample's shape). Half the change in each element's spin–orbit energy is Co +0.031, Ni +0.011, Zn +0.003, Al +0.000. That splits what two elements cause together equally between them, and would add up to the first part if second order were exact.", "Orbital moments are means over a site's atoms, projected on orthogonalised (Löwdin) atomic orbitals, in second variation, and positive where parallel to the atom's spin.", "The dipolar part is summed over the spin density of the run without spin–orbit coupling. It leaves out each atom's field on itself, taking an atom to be all the points that lie nearest to it. With touching spheres as the atoms, it would be +0.004 meV per magnetic atom, in place of +0.005.", "In its projected form, r²SCAN sees the spin density only along the direction that is being tested, so a tilt of the spins away from that direction has no exchange field.", "The finest k-mesh has 4,536 points. The directions' energies are summed on it by tetrahedra, which have no smearing but converge more slowly with the k-mesh. The density, the spin and orbital moments and the elements' shares have a Gaussian smearing of 0.1 eV. The PAW data and the cutoff, of 561 eV, are the defaults of the DFT code."]}, "run_times": {"this_property": ["r²SCAN single point (8 atoms, 567 k-points, spin-polarised): 18 s on 4 vCPUs (Intel Xeon).", "NumPy and SciPy, dipolar sum over the spin density: 4 s on 4 vCPUs (Intel Xeon).", "r²SCAN single point with force-theorem magnetic anisotropy, continued from the converged state (8 atoms, 567 k-points, 4,536-point k-mesh for the non-self-consistent bands, spin-polarised): 9.3 min on 4 vCPUs (Intel Xeon).", "Together these used 39 vCPU-minutes."]}}